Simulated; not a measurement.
{"formula": "SrSb2F12", "space_group": "P-1", "property": "electric field gradients and quadrupole couplings", "method": {"name": "r²SCAN+rVV10", "program": "dft", "known_error": "In our tests on 74 crystals, 83 quadrupole couplings of various elements lay typically 10% from the measured ones, and within 25% four times in five, though small ones can be far off."}, "notes": ["The gradients are for atoms at rest. Vzz is the tensor's principal value of largest size. A coupling is the size of eQVzz/h, for the isotope's tabulated quadrupole moment Q (Stone, IAEA, INDC(NDS)-0833, 2021). A site's number counts its element's sites in the structure's order.", "Spin–orbit coupling is left out, which can move the gradients at and beside Sb. In our tests it moved some heavy elements' by next to nothing, and Bi's in Bi₂Se₃ by over half.", "The remaining notes are on the crystal's structure and ground state.", "The gap of a halide in r²SCAN+rVV10 is typically 25 to 35% too narrow, by our tests."], "structure": {"cell": {"a": 4.785, "b": 4.815, "c": 8.762, "alpha": 100.91, "beta": 91.36, "gamma": 97.76}, "sites": [["Sr", "1a", 0, 0, 0], ["Sb", "2i", 0.4114, 0.3062, 0.7246], ["F", "2i", 0.1295, 0.4532, 0.8615], ["F", "2i", 0.1705, 0.9541, 0.717], ["F", "2i", 0.2404, 0.4049, 0.555], ["F", "2i", 0.3041, 0.8594, 0.3833], ["F", "2i", 0.3559, 0.3357, 0.2115], ["F", "2i", 0.4424, 0.7946, 0.0872]], "relaxed_in": "r²SCAN+rVV10", "starting_structure": "a calculated one from the Open Quantum Materials Database"}, "values": {"sites": {"Sr": {"Vzz_1e21_V_per_m2": -2.74, "asymmetry": 0.51, "isotope": "87Sr", "quadrupole_coupling_size_MHz": 20.2, "highest_NQR_line_MHz": 3.3}, "Sb": {"Vzz_1e21_V_per_m2": 3.56, "asymmetry": 0.61, "Vzz_axis": "at 78° to its shortest bond (to F)", "isotope": "121Sb", "quadrupole_coupling_size_MHz": 46.7, "highest_NQR_line_MHz": 13.2}, "F1": {"Vzz_1e21_V_per_m2": 13.6, "asymmetry": 0.32}, "F2": {"Vzz_1e21_V_per_m2": 14.8, "asymmetry": 0.2}, "F3": {"Vzz_1e21_V_per_m2": 18.2, "asymmetry": 0.02}, "F4": {"Vzz_1e21_V_per_m2": 17.2, "asymmetry": 0.06}, "F5": {"Vzz_1e21_V_per_m2": 16.1, "asymmetry": 0.07}, "F6": {"Vzz_1e21_V_per_m2": 13.3, "asymmetry": 0.31}}}, "ground_state": {"method": "r²SCAN+rVV10", "program": "dft", "energy_above_hull_meV_per_atom": 0, "magnetic_order": "none"}, "notes_on_the_results": {"notes": ["By Löwdin's projections, Sb's p orbital along the axis of Vzz holds 0.49 electrons, and the two across it 0.49 each on average. These counts move charge from anions to cations, so they compare only between sites with like neighbours, and to about 0.03 electron. In our tests an imbalance of under 0.2 electron followed the gradient poorly.", "The remaining notes are on the crystal's structure and ground state.", "The crystal's relaxation began in space group P1 with 15 atoms in the primitive cell, and ended within 0.03 Å of the higher symmetry of space group P-1."]}, "run_times": {"this_property": ["r²SCAN+rVV10 single point with electric field gradients (15 atoms, 216 k-points): 18 s on 16 vCPUs (Intel Xeon).", "r²SCAN+rVV10 single point (15 atoms, 216 k-points): 17 s on 16 vCPUs (AMD EPYC).", "Together these used 9.3 vCPU-minutes."]}}